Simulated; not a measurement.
{"formula": "Sr6Sb2AsP", "space_group": "P2_1/c", "property": "infrared spectrum", "method": {"name": "r²SCAN+rVV10, from the harmonic vibrations at Γ and the Born charges, with the response to a field in r²SCAN", "program": "dft", "known_error": "In our tests of r²SCAN on 200 measured infrared and Raman lines of 41 crystals, half of the frequencies were within 1.6% and nine in ten within 7%, soft ones worst, but no intensity was compared with a measurement."}, "notes": ["By symmetry, the optical modes are 12Ag + 12Bg, seen in Raman spectra alone; and 17Au + 16Bu, seen in infrared spectra alone.", "Only a few kinds of bond are examined in naming a mode's motion, so it may also stretch others.", "The lines are at their harmonic, transverse frequencies. Stability away from Γ wasn't calculated. Intensities are areas, averaged over directions and for a mole of the formula as it's written. A relative one has the largest as 100, and is null where symmetry forbids the line. Brackets give the direction of the field that is absorbed. Only the main shares of the kinetic energy are given.", "The values leave out spin–orbit coupling.", "The remaining notes are on the crystal's structure and ground state.", "The gap in r²SCAN+rVV10 is typically 20 to 30% too narrow, by our tests."], "values": {"infrared_active_lines": 33, "strongest_line_cm-1": 240, "its_intensity_km_per_mol": 418, "total_intensity_km_per_mol": 2801, "highest_polar_longitudinal_frequency_cm-1": 268, "lines": [{"frequency_cm-1": 26, "symmetry": "Au (∥ b)", "relative_intensity": 0, "raman_active": false, "kinetic_energy": "Sr 70%, Sb 27%"}, {"frequency_cm-1": 40, "symmetry": "Bu (⊥ b)", "relative_intensity": 35, "raman_active": false, "kinetic_energy": "Sr 75%, Sb 20%"}, {"frequency_cm-1": 41, "symmetry": "Bg", "relative_intensity": null, "raman_active": true, "kinetic_energy": "Sr 79%, Sb 21%"}, {"frequency_cm-1": 51, "symmetry": "Ag", "relative_intensity": null, "raman_active": true, "kinetic_energy": "Sr 79%, Sb 21%"}, {"frequency_cm-1": 52, "symmetry": "Ag", "relative_intensity": null, "raman_active": true, "kinetic_energy": "Sr 79%, Sb 21%"}, {"frequency_cm-1": 53, "symmetry": "Au (∥ b)", "relative_intensity": 13, "raman_active": false, "kinetic_energy": "Sr 55%, Sb 35%"}, {"frequency_cm-1": 57, "symmetry": "Bg", "relative_intensity": null, "raman_active": true, "kinetic_energy": "Sb 56%, Sr 44%"}, {"frequency_cm-1": 58, "symmetry": "Bu (⊥ b)", "relative_intensity": 0, "raman_active": false, "kinetic_energy": "Sr 59%, Sb 34%"}, {"frequency_cm-1": 61, "symmetry": "Au (∥ b)", "relative_intensity": 0, "raman_active": false, "kinetic_energy": "Sr 62%, Sb 37%"}, {"frequency_cm-1": 61, "symmetry": "Ag", "relative_intensity": null, "raman_active": true, "kinetic_energy": "Sb 61%, Sr 39%"}, {"frequency_cm-1": 65, "symmetry": "Bg", "relative_intensity": null, "raman_active": true, "kinetic_energy": "Sr 63%, Sb 37%"}, {"frequency_cm-1": 65, "symmetry": "Bu (⊥ b)", "relative_intensity": 27, "raman_active": false, "kinetic_energy": "Sr 86%"}, {"frequency_cm-1": 73, "symmetry": "Au (∥ b)", "relative_intensity": 0, "raman_active": false, "kinetic_energy": "Sr 58%, As 25%"}, {"frequency_cm-1": 75, "symmetry": "Au (∥ b)", "relative_intensity": 0, "raman_active": false, "kinetic_energy": "Sr 51%, Sb 23%, As 22%"}, {"frequency_cm-1": 75, "symmetry": "Bu (⊥ b)", "relative_intensity": 17, "raman_active": false, "kinetic_energy": "Sr 46%, Sb 25%, As 23%"}, {"frequency_cm-1": 76, "symmetry": "Bg", "relative_intensity": null, "raman_active": true, "kinetic_energy": "Sr 86%"}, {"frequency_cm-1": 79, "symmetry": "Au (∥ b)", "relative_intensity": 4, "raman_active": false, "kinetic_energy": "Sr 92%"}, {"frequency_cm-1": 79, "symmetry": "Ag", "relative_intensity": null, "raman_active": true, "kinetic_energy": "Sr 95%"}, {"frequency_cm-1": 81, "symmetry": "Ag", "relative_intensity": null, "raman_active": true, "kinetic_energy": "Sb 62%, Sr 38%"}, {"frequency_cm-1": 82, "symmetry": "Au (∥ b)", "relative_intensity": 3, "raman_active": false, "kinetic_energy": "Sr 63%, Sb 28%"}, {"frequency_cm-1": 89, "symmetry": "Bu (⊥ b)", "relative_intensity": 3, "raman_active": false, "kinetic_energy": "Sb 44%, Sr 42%"}, {"frequency_cm-1": 93, "symmetry": "Ag", "relative_intensity": null, "raman_active": true, "kinetic_energy": "Sb 72%, Sr 28%"}, {"frequency_cm-1": 94, "symmetry": "Bu (⊥ b)", "relative_intensity": 2, "raman_active": false, "kinetic_energy": "Sr 60%, Sb 18%, As 18%"}, {"frequency_cm-1": 95, "symmetry": "Bg", "relative_intensity": null, "raman_active": true, "kinetic_energy": "Sb 50%, Sr 50%"}, {"frequency_cm-1": 95, "symmetry": "Au (∥ b)", "relative_intensity": 0, "raman_active": false, "kinetic_energy": "Sr 51%, Sb 25%, As 20%"}, {"frequency_cm-1": 105, "symmetry": "Bg", "relative_intensity": null, "raman_active": true, "kinetic_energy": "Sb 51%, Sr 49%"}, {"frequency_cm-1": 105, "symmetry": "Bu (⊥ b)", "relative_intensity": 15, "raman_active": false, "kinetic_energy": "Sr 66%, Sb 19%"}, {"frequency_cm-1": 109, "symmetry": "Bg", "relative_intensity": null, "raman_active": true, "kinetic_energy": "Sr 67%, Sb 33%"}, {"frequency_cm-1": 111, "symmetry": "Au (∥ b)", "relative_intensity": 0, "raman_active": false, "kinetic_energy": "Sr 73%"}, {"frequency_cm-1": 113, "symmetry": "Bu (⊥ b)", "relative_intensity": 31, "raman_active": false, "kinetic_energy": "Sr 77%"}, {"frequency_cm-1": 116, "symmetry": "Ag", "relative_intensity": null, "raman_active": true, "kinetic_energy": "Sr 93%"}, {"frequency_cm-1": 120, "symmetry": "Ag", "relative_intensity": null, "raman_active": true, "kinetic_energy": "Sr 91%"}, {"frequency_cm-1": 121, "symmetry": "Au (∥ b)", "relative_intensity": 7, "raman_active": false, "kinetic_energy": "Sr 73%, Sb 25%"}, {"frequency_cm-1": 124, "symmetry": "Bu (⊥ b)", "relative_intensity": 6, "raman_active": false, "kinetic_energy": "Sr 89%"}, {"frequency_cm-1": 127, "symmetry": "Bg", "relative_intensity": null, "raman_active": true, "kinetic_energy": "Sr 98%"}, {"frequency_cm-1": 127, "symmetry": "Ag", "relative_intensity": null, "raman_active": true, "kinetic_energy": "Sr 91%"}, {"frequency_cm-1": 130, "symmetry": "Bu (⊥ b)", "relative_intensity": 31, "raman_active": false, "kinetic_energy": "Sb 48%, Sr 45%"}, {"frequency_cm-1": 130, "symmetry": "Au (∥ b)", "relative_intensity": 58, "raman_active": false, "kinetic_energy": "Sr 53%, Sb 43%"}, {"frequency_cm-1": 130, "symmetry": "Ag", "relative_intensity": null, "raman_active": true, "kinetic_energy": "Sr 99%"}, {"frequency_cm-1": 132, "symmetry": "Ag", "relative_intensity": null, "raman_active": true, "kinetic_energy": "Sr 66%, Sb 34%"}, {"frequency_cm-1": 135, "symmetry": "Bg", "relative_intensity": null, "raman_active": true, "kinetic_energy": "Sr 76%, Sb 24%"}, {"frequency_cm-1": 138, "symmetry": "Bg", "relative_intensity": null, "raman_active": true, "kinetic_energy": "Sr 96%"}, {"frequency_cm-1": 155, "symmetry": "Bg", "relative_intensity": null, "raman_active": true, "kinetic_energy": "Sr 94%"}, {"frequency_cm-1": 159, "symmetry": "Bu (⊥ b)", "relative_intensity": 11, "raman_active": false, "kinetic_energy": "As 59%, Sr 38%", "motion": "stretches Sr–As"}, {"frequency_cm-1": 163, "symmetry": "Au (∥ b)", "relative_intensity": 27, "raman_active": false, "kinetic_energy": "As 60%, Sr 37%", "motion": "stretches Sr–As"}, {"frequency_cm-1": 165, "symmetry": "Bg", "relative_intensity": null, "raman_active": true, "kinetic_energy": "Sr 99%"}, {"frequency_cm-1": 168, "symmetry": "Ag", "relative_intensity": null, "raman_active": true, "kinetic_energy": "Sr 100%"}, {"frequency_cm-1": 169, "symmetry": "Bu (⊥ b)", "relative_intensity": 30, "raman_active": false, "kinetic_energy": "As 64%, Sr 34%", "motion": "stretches Sr–As"}, {"frequency_cm-1": 170, "symmetry": "Au (∥ b)", "relative_intensity": 3, "raman_active": false, "kinetic_energy": "As 64%, Sr 34%", "motion": "stretches Sr–As"}, {"frequency_cm-1": 178, "symmetry": "Bu (⊥ b)", "relative_intensity": 19, "raman_active": false, "kinetic_energy": "As 69%, Sr 29%", "motion": "stretches Sr–As"}, {"frequency_cm-1": 183, "symmetry": "Au (∥ b)", "relative_intensity": 6, "raman_active": false, "kinetic_energy": "As 66%, Sr 33%", "motion": "stretches Sr–As"}, {"frequency_cm-1": 222, "symmetry": "Bu (⊥ b)", "relative_intensity": 39, "raman_active": false, "kinetic_energy": "P 88%", "motion": "stretches Sr–P"}, {"frequency_cm-1": 226, "symmetry": "Au (∥ b)", "relative_intensity": 75, "raman_active": false, "kinetic_energy": "P 87%", "motion": "stretches Sr–P"}, {"frequency_cm-1": 240, "symmetry": "Au (∥ b)", "relative_intensity": 8, "raman_active": false, "kinetic_energy": "P 87%", "motion": "stretches Sr–P"}, {"frequency_cm-1": 240, "symmetry": "Bu (⊥ b)", "relative_intensity": 100, "raman_active": false, "kinetic_energy": "P 88%", "motion": "stretches Sr–P"}, {"frequency_cm-1": 253, "symmetry": "Bu (⊥ b)", "relative_intensity": 69, "raman_active": false, "kinetic_energy": "P 89%", "motion": "stretches Sr–P"}, {"frequency_cm-1": 260, "symmetry": "Au (∥ b)", "relative_intensity": 28, "raman_active": false, "kinetic_energy": "P 89%", "motion": "stretches Sr–P"}]}, "structure": {"cell": {"a": 7.85, "b": 8.362, "c": 13.678, "beta": 125}, "sites": [["Sr", "4e", 0.1308, 0.1908, 0.4391], ["Sr", "4e", 0.2513, 0.6953, 0.4381], ["Sr", "4e", 0.3758, 0.0548, 0.2524], ["Sb", "4e", 0.227, 0.074, 0.7498], ["As", "2a", 0, 0, 0], ["P", "2d", 0.5, 0, 0.5]], "relaxed_in": "r²SCAN+rVV10", "starting_structure": "a calculated one from the Alexandria database"}, "ground_state": {"method": "r²SCAN+rVV10", "program": "dft", "energy_above_hull_meV_per_atom": 10, "magnetic_order": "none"}, "notes_on_the_results": {"notes": ["The Born charges, as means over directions and each element's atoms, are 2.10 for Sr, −3.04 for Sb, −3.18 for As and −3.33 for P. A line's dipole needn't follow from the mean Born charges, since their principal values run from 1.61 to 2.44 for Sr."]}, "run_times": {"this_property": ["r²SCAN+rVV10 finite-difference Γ-point phonons with their ground state (20 atoms, 36 k-points): 8.8 min on 16 vCPUs (Intel Xeon).", "r²SCAN DFPT permittivity and Born charges with their ground state (20 atoms, 36 k-points, further k-points of its own for the field's response): 2.6 min on 16 vCPUs (Intel Xeon).", "Together these used 3.0 vCPU-hours."]}}